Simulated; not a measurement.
{"formula": "SrIr3Zn2", "space_group": "P6/mmm", "property": "plasma frequency and Fermi velocity", "method": {"name": "r²SCAN", "program": "The DFT code and BoltzTraP2 26.3.1", "known_error": "In our tests on 28 metals, its plasma frequencies missed the measured ones by 13% in the median and were mostly too high, most of all in the magnets Fe and FeSn, at 1.7 and 2.6 times the measured."}, "notes": ["BoltzTraP2 interpolated the bands from 2622 irreducible k-points. The sums over the Fermi surface are at 300 K, without spin–orbit coupling. The plasma frequency is Drude's, unscreened. All electrons are taken to have one mean free path λ, which isn't calculated. Correlations that make electrons heavier are left out.", "These are the figures of the magnetic order that is given, and can change much with that order."], "caution": "The crystal's structure or ground state is in some doubt; see the notes after the results.", "structure": {"cell": {"a": 5.449, "c": 4.073}, "sites": [["Sr", "1a", 0, 0, 0], ["Ir", "3g", 0.5, 0, 0.5], ["Zn", "2c", "1/3", "2/3", 0]], "relaxed_in": "r²SCAN", "starting_structure": "a calculated one from the Alexandria database"}, "values": {"plasma_frequency_eV": 3.85, "rms_fermi_velocity_1e5_m_per_s": 3.34, "resistivity_times_mean_free_path_1e-16_ohm_m2": 13.4, "lowest_plasma_frequency_eV": 3.76, "highest_plasma_frequency_eV": 4.04, "resistivity_times_mean_free_path_along_best_axis_1e-16_ohm_m2": 12.9, "resistivity_times_mean_free_path_along_worst_axis_1e-16_ohm_m2": 14.5, "spin_polarisation_of_current_percent": 17}, "ground_state": {"method": "r²SCAN", "program": "dft", "energy_above_hull_meV_per_atom": 31, "magnetic_order": "ferromagnetic"}, "notes_on_the_results": {"notes": ["The plasma frequency is 3.76 eV in the ab plane and 4.04 along c, with a root mean square of 3.85.", "The resistivity times λ is 12.9 × 10⁻¹⁶ Ω m² in the ab plane and 14.5 along c, with a harmonic mean of 13.4.", "The mean plasma frequency is 2.95 eV for the majority spin and 2.48 eV for the minority spin, which add in squares. In these sums the two spins have 0.17 and 0.72 states per eV and atom, with root-mean-square velocities of 5.79 and 2.40 × 10⁵ m/s. With one relaxation time, the current's spin polarisation is 17%, in favour of the majority spin.", "The remaining notes are on the crystal's structure and ground state.", "DFT often gives a metal weak moments that the real one lacks, so this one's may not be real.", "The moments vanish in a run with spin–orbit coupling, so the magnetic order that is given may exist only without it."]}, "run_times": {"this_property": ["r²SCAN single point with band energies (6 atoms, 972 k-points, bands at 84 k-points, spin-polarised): 33 s on 4 vCPUs (AMD EPYC).", "r²SCAN single point with band energies, 11 runs (6 atoms, 972 k-points, spin-polarised): from 10 s (bands at 171 k-points) to 20 s (bands at 874 k-points) on 16 vCPUs (AMD EPYC), summing to 2.9 min.", "BoltzTraP2, band interpolation and Boltzmann transport, 5 runs (6 atoms, 16 bands): from 10 s (171 irreducible k-points) to 69 s (2,622 irreducible k-points) on 4 vCPUs (AMD EPYC), summing to 2.0 min.", "Together these used 57 vCPU-minutes."]}}